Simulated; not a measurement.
{"material": "amorphous Si₅₈Sr₃₅Ba₇ oxide", "nominal_atomic_percent": {"Ba": 2.71, "O": 61.24, "Si": 22.48, "Sr": 13.57}, "how_its_cells_were_made": "The learned potential PET-MAD-S 1.6 cooled 6 melts of about 99 atoms (starting temperature 3700 to 4300 K) at 82 to 95 K/ps, with its pressure corrected to DFT's, to 45% of their starting temperature, and then to 300 K in a few ps. VASP, in r²SCAN+rVV10 without spin, then relaxed each glass's atoms and volume at 0 K. Springs kept the hot anions from pairing. So fast a quench leaves more disorder than a real glass has, and the composition may really crystallise or unmix.", "cell": "Number 3 of 6. One cell's values scatter about the glass's.", "atoms_in_the_cell": {"Ba": 3, "O": 60, "Si": 22, "Sr": 13}, "structure": {"method": "A learned potential's quench, last relaxed in r²SCAN+rVV10 by our DFT code.", "cubic_cell_side_angstrom": 11.538, "positions_angstrom": {"Ba": [[6.26, 9.17, 5.11], [1.45, 9.89, 6.61], [5.3, 2.5, 11.1]], "O": [[8.3, 8.21, 6.32], [5.41, 8.27, 9.57], [7.2, 4.36, 10.86], [9.27, 9.17, 8.64], [9.84, 0.48, 4.45], [1.14, 6.79, 3.68], [3.03, 5.7, 6.73], [2.89, 3.17, 5.29], [10.35, 8.23, 3.34], [0.39, 8.84, 8.73], [5.11, 0.75, 4.23], [0.9, 3.86, 1.4], [3.95, 10.32, 11.21], [9.31, 7.05, 1.24], [3.06, 3.14, 2.64], [3.7, 10.19, 5.04], [3.43, 9.86, 8.73], [4.58, 8.26, 1.24], [9.46, 4.35, 9.2], [4.22, 7.96, 7.26], [3.67, 0.94, 6.39], [5.68, 5.71, 6.9], [10.03, 10.27, 6.4], [10.2, 6.73, 8.42], [0.31, 1.89, 10.28], [0.15, 5.48, 10.3], [7.89, 8.77, 2.65], [8.49, 6.33, 3.59], [1.03, 9.44, 4.03], [2.44, 1.92, 0.42], [0.17, 4.67, 7.82], [3.29, 4.43, 0.25], [8.91, 11.4, 1.69], [2.46, 2.84, 7.91], [0.32, 0.56, 6.25], [0.74, 2.93, 3.83], [2.49, 0.4, 9.87], [9.43, 1.29, 7.01], [0.86, 8.37, 1.63], [8.09, 2.1, 9.8], [7.14, 3.96, 8.18], [0.71, 11.37, 0.3], [4.61, 7.09, 4.88], [10.43, 4.61, 2.82], [5.95, 1.52, 1.81], [10.14, 5.34, 5.36], [4.99, 3.1, 7.04], [8.27, 3.79, 4.28], [5.24, 0.3, 9.42], [10.45, 8.01, 10.7], [6.87, 10.91, 3.02], [2.49, 0.89, 4.01], [7.8, 7.38, 10.56], [10.51, 2.07, 1.95], [7.46, 10.49, 7.31], [4.81, 4.67, 9.25], [6.43, 10.19, 0.66], [8.7, 9.47, 0.33], [2.94, 7.4, 9.67], [4.4, 10.76, 2.18]], "Si": [[10.26, 0.35, 5.99], [11.34, 3.29, 2.5], [5.55, 0.29, 2.71], [0.46, 8.18, 3.21], [5.56, 4.41, 7.89], [4.0, 8.28, 8.85], [7.82, 10.19, 1.68], [4.86, 9.79, 0.91], [2.47, 3.4, 1.12], [8.0, 3.72, 9.65], [9.31, 4.95, 4.06], [8.99, 7.6, 2.76], [3.87, 11.08, 9.73], [1.44, 1.01, 11.0], [3.45, 2.54, 6.74], [8.97, 7.94, 11.43], [2.33, 2.5, 3.93], [3.72, 0.22, 4.92], [10.53, 8.2, 9.06], [4.31, 6.57, 6.36], [10.81, 5.28, 8.99], [8.76, 9.54, 7.09]], "Sr": [[9.83, 1.04, 11.32], [1.0, 5.19, 5.53], [0.05, 2.25, 7.95], [11.34, 11.24, 2.76], [7.08, 9.79, 9.77], [0.09, 6.13, 0.97], [8.25, 1.7, 3.21], [5.59, 6.37, 11.05], [2.39, 5.03, 9.18], [1.51, 9.13, 10.93], [8.37, 5.91, 6.83], [3.28, 8.33, 3.34], [7.12, 1.33, 7.58]]}}, "density": {"method": "The volume that VASP's r²SCAN+rVV10 gave after the learned potential's quench.", "known_error": "It was 4% from the measured density (root mean square) in 45 oxide glasses and dense films.", "g_per_cm3": 3.38}, "thermal_conductivity": {"method": "Calculated by the harmonic theory of Allen and Feldman, in r²SCAN+rVV10 without spin, by our plane-wave PAW DFT code. That relaxed the cell's atoms again at its volume, to 0.003 eV/Å, and found its force constants by perturbation theory, at 500 eV and Γ. They were interpolated to 4×4×4 wavevectors, with the long-ranged forces of the Born charges. A mode's diffusivity sums its couplings to the others by the heat flux, and we gave that sum's delta function a Gaussian's standard deviation of 1.2 meV, which is four spacings of the lower half of the modes. The modes have Bose–Einstein statistics, and the structure is frozen at every temperature. Anharmonicity, the long free paths of sound waves, any electrons' heat and a film's interfaces are left out.", "known_error": "It usually reads low, and it failed its check on films. For about 55 bulk oxide glasses at room temperature, it gave a median 0.8 of the measured value, and 0.65 to 1.1 for eight in ten. About a quarter of those were measured as diffusivities, which we multiplied by our own heat capacities. For 19 oxide and nitride films the median was 0.8 too, but that range was 0.5 to 1.6, and it predicted the changes between one laboratory's films no better than assuming none. In–Zn and In–Ga–Zn oxides read 0.45 to 0.75, and no oxide of Hf or Zr could be checked. Other temperatures are nearly unchecked, and the cold values can be much lower still, as Si₃N₄'s was at 100 K.", "at_300_k_w_per_m_k": 0.533, "along_x_y_and_z_at_300_k_w_per_m_k": [0.527, 0.553, 0.519], "by_temperature_w_per_m_k": {"100 K": 0.325, "150 K": 0.407, "200 K": 0.462, "250 K": 0.502, "300 K": 0.533, "400 K": 0.577, "500 K": 0.606, "600 K": 0.625}}, "dielectric_response": {"method": "Perturbation theory in r²SCAN+rVV10 by our DFT code, on a shifted 2×2×2 mesh, with the ions' part from the harmonic modes at Γ. One soft mode can dominate that part in a cell.", "known_error": "These weren't themselves checked against measurements. In 356 oxide cells both constants were a median 2% above those of a method in VASP, whose static constant erred by about 25% against measured oxides. That one was 1.6 to 1.8 times too high for five of nine films with much La or Zr, and only 0.4 to 0.6 of the four highest measured constants, those of Nb₂O₅, SrTa₂O₆, LaLuO₃ and a bismuth borate.", "electronic_dielectric_constant": 2.55, "static_dielectric_constant": 7.55, "mean_born_charges_e": {"Ba": 2.59, "O": -1.76, "Si": 3.02, "Sr": 2.4}}, "run_times": ["r²SCAN+rVV10 relaxation, perturbation theory with a field and Allen–Feldman sums in our DFT code (98 atoms): 505 s on 16 vCPUs (AMD EPYC)."]}